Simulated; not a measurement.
{"formula": "RaSiO3", "space_group": "P2_12_12_1", "property": "spin–orbit splittings at the band edges", "method": {"name": "r²SCAN with spin–orbit coupling", "program": "dft", "known_error": "In our tests on 11 semiconductors with no atom heavier than tellurium, r²SCAN's split-off energies were typically 5% under the measured ones (in Carrier and Wei, arXiv:cond-mat/0403409), while its gaps are usually too narrow, and its spin splittings have had only one test against measurement (Sakano et al., arXiv:1205.3005)."}, "notes": ["The bands, and so the gap, were made self-consistent with spin–orbit coupling, with no atom moved.", "Coordinates of k are in the reciprocal axes of the conventional cell.", "The remaining notes are on the crystal's structure and ground state.", "Nearly all the compounds of Ra from which the hull is built are copies of like elements' compounds, so a missing competing phase is likelier than usual.", "The gap in r²SCAN is typically 20 to 30% too narrow, by our tests."], "values": {"r²SCAN_gap_without_the_coupling_eV": 4.78, "r²SCAN_gap_with_the_coupling_eV": 4.75, "valence_top_at": "near k = (0.43, 0, 0)", "conduction_bottom_at": "Γ", "valence_spin_splitting_meV": 38, "valence_spin_splitting_coefficient_α_eV_Å": 0.32, "conduction_spin_splitting_meV": 0, "conduction_spin_splitting_coefficient_α_eV_Å": "under 0.05"}, "structure": {"cell": {"a": 4.68, "b": 5.761, "c": 12.656}, "sites": [["Ra", "4a", 0.2319, 0.1923, 0.1443], ["Si", "4a", 0.1791, 0.7933, 0.9271], ["O", "4a", 0.1664, 0.276, 0.5413], ["O", "4a", 0.2415, 0.6039, 0.8374], ["O", "4a", 0.2428, 0.059, 0.8979]], "relaxed_in": "r²SCAN", "starting_structure": "a guess, made by putting other elements into another crystal's structure, with its cell estimated from like compounds, by learned potentials and a fit to DFT's volumes"}, "ground_state": {"method": "r²SCAN", "program": "dft", "energy_above_hull_meV_per_atom": 0, "magnetic_order": "none"}, "notes_on_the_results": {"notes": ["Without the coupling, neither edge is a threefold level that lies clear of the other bands, so no split-off energy is given.", "Spins at the valence edge: the band's two branches lie 38 meV apart. The edge lies 0.098 Å⁻¹ from the zone-boundary point k = (0.5, 0, 0), where time reversal makes them meet, and 15 meV higher than the band there. Near that point they part by 2αk, with a linear coefficient α of 0.32 eV Å along [1 0 0] and next to nothing across it. The spins keep mostly to one axis, along [1 0 0]. Their component along it makes up 100% of their squared length, with each direction of k weighted by its splitting squared. Rashba's pattern makes up 0% of the spins' squared length, with the same weights.", "Spins at the conduction edge: the band's two branches lie within 1 meV of each other. Near Γ they have no splitting that is linear in k, or one with a coefficient under 0.05 eV Å."]}, "run_times": {"this_property": ["r²SCAN+SOC single point with band energies (20 atoms, 24 k-points, with a search for the band edges over many further k-points): 12 min on 16 vCPUs (Intel Xeon)."]}}